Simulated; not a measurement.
{"formula": "GaAs", "space_group": "F-43m", "property": "point defect", "of": {"defect": "Cl on As's site"}, "method": {"name": "HSE06 supercell at one k-point, with the atoms relaxed from where r²SCAN left them after a search in PBEsol, and corrected for its size, with r²SCAN's changes of energy in a larger supercell of 128 atoms", "program": "VASP 6.6.1, with our DFT code for the band gap and the permittivities, our DFT code for the step to the valence-band top, and pydefect 0.10.1 for the correction", "known_error": "This sort of defect wasn't checked systematically, but donors' levels deeper than 0.1 eV were 0.3 eV from measured ones on average, and anion vacancies' 0.5 eV; those tests had no larger supercell and no relaxation in the hybrid. This method failed a later check on impurities of many sorts, though it would have passed without the cases in Ge. It missed 11 of 52 measured levels, and we allowed at most a fifth. With each missed one put at a band edge, it was off by 17% of the gap on average, and a guess of mid-gap by 24%. That leaves out 54 more, which it hadn't settled or hadn't been run for. Of the 33 in hosts other than Ge it missed 2, and was off by 9%, against that guess's 24%. Any check of this hybrid's levels against measurement, here or in the notes, used r²SCAN's step from the supercell's highest filled level to the valence-band top. None was repeated with the hybrid's own step, which is used here. That step is calculated in our DFT code, and is taken to be the same in VASP."}, "notes": ["Only the nearest neighbours are listed, so longer bonds may be left out."], "structure": {"cell": {"a": 5.666}, "sites": [["Ga", "4a", 0, 0, 0], ["As", "4c", 0.25, 0.25, 0.25]], "relaxed_in": "r²SCAN", "starting_structure": "a measured one from the Crystallography Open Database"}, "values": {"host_band_gap_eV": 1.35, "stable_charges": [2, 0], "transition_levels": [{"charges": "+2/0", "above_valence_band_eV": 1.13, "below_conduction_band_eV": 0.22}]}, "ground_state": {"method": "r²SCAN", "program": "our DFT code", "energy_above_hull_meV_per_atom": 0, "magnetic_order": "none"}, "notes_on_the_results": {"notes": ["Charges from +2 to −4 were calculated, in a supercell of 54 atoms whose images lie 12.0 Å apart. There, at one mean-value k-point, away from Γ, VASP relaxed 29 defect structures with PBEsol, and then, with r²SCAN, the best at each charge that the defect held. A relaxation stops, often at its first step in the second functional, once it is predicted to gain under 4 meV more in the first or 8 meV in the second, and that gain is counted. One that runs out of steps may have up to 50 meV left. The size correction (after Kumagai and Oba) uses a static permittivity of 13.6.", "VASP then relaxed the perfect cell and eight of the defect's structures in HSE06, on the same lattice. The perfect cell's atoms hardly moved. The valence-band top is the perfect cell's highest level, moved by HSE06's own step from its k-point to the true top, and the gap of 1.4 eV is HSE06's by our DFT code. The step from the perfect cell's highest filled level to the valence-band top is 0.21 eV, by two HSE06 runs in our DFT code on r²SCAN's structures: the perfect supercell at its one k-point, and the crystal's own cell on a k-mesh. Having only one k-point shifts that level, usually downwards through the exact exchange, and counting the step from it cancels that error.", "With r²SCAN, VASP also relaxed the states that are stable or nearly so in a larger supercell, of 128 atoms whose images lie 16.0 Å apart, and corrected them likewise. That changed their energies by −0.04 eV at +2, +0.01 eV at +1, −0.05 eV at 0, −0.22 eV at −1 and +0.32 eV at −2. HSE06 wasn't run in that cell, and its energies at those charges are given the same changes.", "As the Fermi level rises through the gap, the defect's charge goes from +2 to 0. (+2/0) lies 1.13 eV above the valence-band top and 0.22 eV below the conduction-band bottom. It takes more than one electron at once (negative U), and there the charge +1 lies 0.11 eV higher. No negative state was found to be stable in the gap (though the crossing (0/−1) lies only 0.19 eV inside the conduction band).", "Counting from the valence-band top, the study from r²SCAN's energies, in the same gap, has (+2/0) at 1.04 eV.", "At a charge of +2, it has 4 Ga at 2.62 to 2.87 Å, where As had 4 Ga at 2.45 Å. At a charge of 0, it has 3 Ga at 2.41 to 2.88 Å, where As had 4 Ga at 2.45 Å (of which 1 Ga is now 3.03 Å away), and lies 1.0 Å off the site, and 2 Ga atoms have moved 0.7 Å off their sites.", "At a charge of −2 it can rearrange, but the best such structure that was found misses being stable by 0.67 eV where it comes nearest: it has 3 Ga at 2.27 to 2.69 Å, where As had 4 Ga at 2.45 Å (of which 1 Ga is now 3.07 Å away), and lies 1.4 Å off the site, and one Ga atom has moved 1.0 Å towards the defect's site.", "The defect's own relaxation in HSE06 gained 0.00 eV at +2, 0.01 eV at +1, 0.02 eV at 0, 0.01 eV at −1, 0.02 eV at −2, 0.00 eV at −3 and 0.01 eV at −4.", "The following capture's numbers are only for information, and aren't settled, since one of its two states isn't counted as stable. At a charge of 0 the defect can capture a hole from the valence-band top, which frees 1.02 eV. The atoms then move, by 13.0 amu^½ Å in mass-weighted distance, and give 1.17 eV to phonons, which is more than that, so it gives off no light. By the forces that set off that motion, the phonons' mean energy is 8 meV, and so the Huang–Rhys factor is 154. The two states' parabolas cross 0.00 eV up, which is the classical barrier to capture without light. Any error in HSE06's gap passes into these energies. This capture is at the level (+1/0), 1.02 eV above the valence-band top and 0.33 eV below the conduction-band bottom. That isn't among the levels above, since the state at a charge of +1 misses being stable by 0.11 eV where it comes nearest. In that state, with one unpaired electron and 36% of the atoms' spin on one Ga, it has 4 Ga at 2.55 to 2.88 Å, where As had 4 Ga at 2.45 Å, and lies 0.3 Å off the site.", "The functionals r²SCAN, HSE06 and DD-RSH-CAM agree that this defect can turn positive (a donor level), and that it is stable at a charge of +2 and 0. A level counts here however deep it is, and needn't dope the crystal. Further charges may be stable in r²SCAN. The one level that can be compared is (+2/0): r²SCAN, HSE06 and DD-RSH-CAM put it 77%, 84% and 80% of the way up their gaps, and differ by 7% of the gap. These results aren't independent: each hybrid starts from r²SCAN's structures and spins and tries no other charge, and r²SCAN takes HSE06's band edges. In this comparison HSE06's valence-band top rests on its own step from the supercell's k-point, and DD-RSH-CAM's on r²SCAN's, which can by itself part their levels.", "The remaining notes are on the crystal's structure and ground state.", "At its size, the gap in r²SCAN is typically 20 to 40% too narrow, by our tests, and can be under half the real one."]}, "run_times": {"this_property": ["Our DFT code, r²SCAN single point (2 atoms, 6×6×6 k-mesh): 3 s on 4 vCPUs (AMD EPYC).", "Our DFT code, HSE06 single point with band energies (2 atoms, 7×7×7 k-mesh, bands at 1 k-point): 8 s on 16 vCPUs (AMD EPYC).", "Our DFT code, r²SCAN single point with band energies (2 atoms, 7×7×7 k-mesh, bands at 4 k-points): 4 s on 4 vCPUs (AMD EPYC).", "Our DFT code, r²SCAN DFPT Γ-point phonons, permittivity and Born charges with their ground state (2 atoms, 8×8×8 k-mesh, further k-points of its own for the field's response): 16 s on 4 vCPUs (Intel Xeon).", "pydefect, finite-size charge corrections, 47 runs: 2 to 4 s each on 4 vCPUs (AMD EPYC), summing to 2.2 min.", "Our DFT code, HSE06 single point of the perfect supercell for the step to the valence-band top (54 atoms, 1 k-point): 38 s on 16 vCPUs (Intel Xeon).", "Our DFT code, HSE06 single point with band edges for the step to the valence-band top (2 atoms, 576 k-points): 17 s on 16 vCPUs (Intel Xeon).", "Its runs, timed or not, include those on the perfect crystal, and the semilocal search for the defect's structures."]}}